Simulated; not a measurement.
{"formula": "CaBiS2F", "space_group": "P4/nmm", "property": "one free layer's structure and bands, and the energy to peel it off the crystal", "method": {"name": "r²SCAN+rVV10, with HSE06 for the gap that is marked so", "program": "dft", "known_error": "In our tests its exfoliation energies lay within the wide scatter of measurements for three crystals and 35% under the one measurement for a fourth, the gaps of 11 monolayers were on average a fifth narrower than tunnelling spectra give on a substrate (which itself narrows them), and the ionisation energies of three dichalcogenides were within 0.15 eV of the usual values on a substrate, so that with the narrow gaps their affinities came out 0.4 to 0.6 eV too large, while wide-gap BN's ionisation energy was 1.5 eV too small. Those tests were all without HSE06."}, "notes": ["The layer's other figures leave out spin–orbit coupling.", "The layer was relaxed with about 14 Å of vacuum between its images, keeping its symmetry, and wasn't tested for distortions or unstable vibrations. Its cell is converged to about 0.3% by its stress, with any steps made between relaxations in fixed cells.", "The space group and the ground state are the bulk crystal's, as are the sizes of the errors in the later notes, though their warnings about the method hold for the layer too.", "The remaining notes are on the crystal's structure and ground state.", "The ground state's two gaps alone don't show whether spin–orbit coupling has inverted the bands.", "Without spin–orbit coupling, the gap in r²SCAN+rVV10 of a compound of Pb, Bi or Po can be far wider than the real one, as it is in PbTe and Bi₂Te₃.", "With spin–orbit coupling a gap in r²SCAN+rVV10 is usually too narrow, unless the bands are inverted, so it needn't be nearer the real one than the gap without."], "caution": "Some of these results are doubtful; see the notes after them.", "values": {"exfoliation_energy_meV_per_Å2": 34.4, "exfoliation_energy_meV_per_atom": 53, "layer_band_gap_eV": 0.98, "layer_gap_is_direct": true, "layer_valence_top_at": "X", "layer_conduction_bottom_at": "X", "layer_band_gap_hse06_eV": 1.16, "layer_band_gap_with_spin_orbit_eV": 0.38, "layer_ionisation_energy_eV": 5.03, "layer_electron_affinity_eV": 4.05, "layer_magnetic_order": "none", "layer_thickness_between_outermost_nuclei_Å": 10.66, "layer_strain_when_freed_percent": -0.2, "layer_spacing_in_the_crystal_Å": 13.74, "shortest_contact_between_layers_Å": 3.39}, "structure": {"free_layer": {"layer_group_in_its_standard_setting": "p4/nmm", "cell": {"a": 3.921, "b": 3.921, "gamma": 90.0}, "columns": ["element", "x", "y", "height_Å"], "atoms": [["Ca", 0.5, 0.5, -1.307], ["Ca", 0.0, 0.0, 1.307], ["Bi", 0.0, 0.0, -4.967], ["Bi", 0.5, 0.5, 4.967], ["S", 0.5, 0.5, -5.332], ["S", 0.0, 0.0, -2.485], ["S", 0.5, 0.5, 2.485], ["S", 0.0, 0.0, 5.332], ["F", 0.0, 0.5, 0.0], ["F", 0.5, 0.0, 0.0]], "relaxed_in": "r²SCAN+rVV10"}, "bulk_crystal": {"origin_choice": 2, "cell": {"a": 3.93, "c": 13.745}, "sites": [["Ca", "2c", 0.25, 0.25, 0.0945], ["Bi", "2c", 0.25, 0.25, 0.6371], ["S", "2c", 0.25, 0.25, 0.3905], ["S", "2c", 0.25, 0.25, 0.8187], ["F", "2a", 0.75, 0.25, 0]], "relaxed_in": "r²SCAN+rVV10", "starting_structure": "a calculated one from the Alexandria database"}}, "ground_state": {"method": "r²SCAN+rVV10", "program": "dft", "energy_above_hull_meV_per_atom": 26, "magnetic_order": "none"}, "notes_on_the_results": {"notes": ["Where the edges lie is less sure than the gap, since other valleys may come close.", "In HSE06, by the DFT code, at the same positions and without spin–orbit coupling, the layer's gap is 1.16 eV, direct or nearly so. The crystal's gap in HSE06 is 1.11 eV.", "In the DFT code's r²SCAN+rVV10, the layer's gap is 0.38 eV with spin–orbit coupling and 0.98 eV without. The gaps alone don't show whether it has inverted the bands.", "The shortest contact between the crystal's layers is Bi–S, which may be partly a chemical bond, unlike those in the van der Waals crystals of our tests."]}, "run_times": {"this_property": ["r²SCAN+rVV10 single point, 8 runs (10 atoms): from 11 s to 20 s (both of those: 192 k-points) on 4 vCPUs (AMD EPYC), summing to 1.9 min.", "r²SCAN+rVV10 single point (10 atoms, 192 k-points): 7 s on 16 vCPUs (AMD EPYC).", "r²SCAN+rVV10 relaxation in a fixed cell, 3 runs (10 atoms, 64 k-points, cell with vacuum): from 9 s (5 steps) to 12 s (3 steps) on 16 vCPUs (AMD EPYC), summing to 31 s.", "r²SCAN+rVV10 single point with band energies, 2 runs (10 atoms, 64 k-points, bands at 62 k-points, cell with vacuum): 12 to 13 s each on 16 vCPUs (AMD EPYC).", "r²SCAN+rVV10 single point with band energies, 4 runs (10 atoms, 64 k-points, cell with vacuum): from 12 s to 22 s (both of those: bands at 15 k-points) on 4 vCPUs (AMD EPYC), summing to 68 s.", "HSE06 single point with band energies, 2 runs (10 atoms, bands at 1 k-point): 21 s (98 k-points) and 30 s (50 k-points) on 16 vCPUs (AMD EPYC).", "r²SCAN+rVV10+SOC single point with band energies, 2 runs (10 atoms, 49 k-points, cell with vacuum): 14 s (with a search for the band edges over many further k-points) and 16 s (bands at 9 k-points) on 16 vCPUs (AMD EPYC).", "Together these used 51 vCPU-minutes."]}}